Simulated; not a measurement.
{"formula": "KSrCoH6", "space_group": "F-43m", "property": "point defect", "of": {"defect": "Y on Sr's site"}, "method": {"name": "HSE06 supercell at one k-point, with the atoms held where r²SCAN left them after a search in PBEsol, and corrected for its size", "program": "VASP 6.6.1, with our DFT code for the band gap and the permittivities, and pydefect 0.10.1 for the correction"}, "notes": ["Only the nearest neighbours are listed, so longer bonds may be left out.", "HSE06 may make the gap of a non-magnetic compound of Co far too wide, as it does pyrite's by over 1 eV, so levels may lie nearer one edge or both than is given.", "The remaining notes are on the crystal's structure and ground state.", "The gap in r²SCAN is typically 20 to 30% too narrow, by our tests."], "caution": "Some of these results are doubtful; see the notes after them.", "values": {"host_band_gap_eV": 4.38, "stable_charges": [1, 0], "further_charges_may_be_stable": true, "transition_levels": [{"charges": "+1/0", "above_valence_band_eV": null, "below_conduction_band_eV": null}]}, "structure": {"cell": {"a": 7.536}, "sites": [["K", "4a", 0, 0, 0], ["Sr", "4b", 0.5, 0.5, 0.5], ["Co", "4c", 0.25, 0.25, 0.25], ["H", "24g", 0.0448, 0.25, 0.25]], "relaxed_in": "r²SCAN", "starting_structure": "a calculated one, made by putting other elements into a structure from the Materials Project or the Crystallography Open Database and relaxing it with the learned potential PET-OMat"}, "ground_state": {"method": "r²SCAN", "program": "our DFT code", "energy_above_hull_meV_per_atom": 0, "magnetic_order": "none"}, "notes_on_the_results": {"notes": ["Charges from +1 to −3 were calculated, in a supercell of 72 atoms whose images lie 10.7 Å apart. There, at one mean-value k-point, away from Γ, VASP relaxed 19 defect structures with PBEsol, and then, with r²SCAN, the best at each charge that the defect held. A relaxation stops, often at its first step in the second functional, once it is predicted to gain under 4 meV more in the first or 8 meV in the second, and that gain is counted. One that runs out of steps may have up to 50 meV left. The size correction (after Kumagai and Oba) uses a static permittivity of 7.7.", "VASP then ran HSE06 on two of the defect's structures and on the perfect cell, with the atoms held. Those are the states that were stable in r²SCAN or might become so, and the hybrid hasn't tested any other charge. The valence-band top is the perfect cell's highest level, moved by r²SCAN's step from its k-point to the true top, and the gap of 4.4 eV is HSE06's by our DFT code.", "As the Fermi level rises through the gap, the defect's charge goes from +1 to 0. (+1/0) isn't settled: at a charge of 0, the study in r²SCAN, with self-interaction taken out, traps its electron, and the hybrid binds it less than that study does, and by under 0.6 eV if at all, on a structure from that study. It isn't known whether the defect can turn negative.", "Counting from the valence-band top, the study from r²SCAN's energies, in the same gap, has (+1/0) at 3.69 eV. That study's energy at a charge of 0 isn't plain r²SCAN's, whose self-interaction tends to spread a carrier. The trapped electron's energy is taken from its orbital, as calculated in the same structure without that carrier. Not all of that study's levels are settled.", "At a charge of +1, it has 12 H at 2.49 to 2.51 Å and 4 Co at 3.07 Å, where Sr had 12 H at 2.69 Å and 4 Co at 3.26 Å.", "With self-interaction taken out, the study in r²SCAN traps an electron 0.69 eV from the conduction-band bottom, at a charge of 0. Methods can differ by half an eV or more on such a carrier, even on one structure.", "At a charge of −1 the extra electrons spread widely from each of the search's usual starting structures that settled in PBEsol, whose conduction band lies too low. So four distorted starting structures were relaxed again at a k-point where that band lies 0.22 eV higher. None gave a settled structure with those electrons localised in the gap. A DX centre isn't ruled out.", "These further numbers aren't settled. A state at a charge of 0 isn't counted, since a carrier is bound less than in r²SCAN with its self-interaction taken out. If it is counted, then by HSE06's own states, at +1 and 0, (+1/0) lies 0.38 eV below the conduction-band bottom.", "No starting structure put a second electron into the first one's distortion, so a state with two may lie lower than any here, which would deepen its level or add one."], "on_the_method": {"known_error": "Twenty donors' levels were 0.13 eV from measured ones on average, but the eight deeper than 0.1 eV were 0.3 off and the worst 1.2."}}, "run_times": {"this_property": ["Our DFT code, r²SCAN single point (9 atoms, 5×5×5 k-mesh): 6 s on 4 vCPUs (Intel Xeon).", "Our DFT code, HSE06 single point with band energies (9 atoms, 5×5×5 k-mesh, bands at 2 k-points): 15 s on 16 vCPUs (Intel Xeon).", "Our DFT code, r²SCAN single point with band energies (9 atoms, 6×6×6 k-mesh, bands at 4 k-points): 9 s on 4 vCPUs (Intel Xeon).", "Our DFT code, r²SCAN DFPT Γ-point phonons, permittivity and Born charges with their ground state (9 atoms, 5×5×5 k-mesh, further k-points of its own for the field's response): 47 s on 4 vCPUs (Intel Xeon).", "pydefect, finite-size charge corrections, 23 runs: 1 to 3 s each on 4 vCPUs (AMD EPYC), summing to 49 s.", "Its runs, timed or not, include those on the perfect crystal, and the semilocal search for the defect's structures."]}}